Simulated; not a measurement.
{"formula": "Y2Al2Sn", "space_group": "Cmmm", "property": "plasma frequency and Fermi velocity", "method": {"name": "r²SCAN", "program": "The DFT code and BoltzTraP2 26.3.1", "known_error": "In our tests on 28 metals, its plasma frequencies missed the measured ones by 13% in the median and were mostly too high, most of all in the magnets Fe and FeSn, at 1.7 and 2.6 times the measured."}, "notes": ["BoltzTraP2 interpolated the bands from 760 irreducible k-points. The sums over the Fermi surface are at 300 K, without spin–orbit coupling. The plasma frequency is Drude's, unscreened. All electrons are taken to have one mean free path λ, which isn't calculated. Correlations that make electrons heavier are left out."], "values": {"plasma_frequency_eV": 3.93, "rms_fermi_velocity_1e5_m_per_s": 6.27, "resistivity_times_mean_free_path_1e-16_ohm_m2": 21.4, "lowest_plasma_frequency_eV": 2.9, "highest_plasma_frequency_eV": 4.49, "resistivity_times_mean_free_path_along_best_axis_1e-16_ohm_m2": 16.7, "resistivity_times_mean_free_path_along_worst_axis_1e-16_ohm_m2": 32.7}, "structure": {"cell": {"a": 4.502, "b": 14.554, "c": 3.512}, "sites": [["Y", "4i", 0, 0.1213, 0], ["Al", "4j", 0, 0.2959, 0.5], ["Sn", "2c", 0.5, 0, 0.5]], "relaxed_in": "r²SCAN", "starting_structure": "a calculated one from the Alexandria database"}, "ground_state": {"method": "r²SCAN", "program": "dft", "energy_above_hull_meV_per_atom": 92, "magnetic_order": "none"}, "notes_on_the_results": {"notes": ["The plasma frequency is 4.49 eV along c, 4.20 along a and 2.90 along b, with a root mean square of 3.93. On their own k-mesh, these sums have 0.35 states per eV and atom at the Fermi level.", "The resistivity times λ is 16.7 × 10⁻¹⁶ Ω m² along a, 20.0 along c and 32.7 along b, with a harmonic mean of 21.4."]}, "run_times": {"this_property": ["r²SCAN single point with band energies, 4 runs (5 atoms, 384 k-points): from 8 s (bands at 124 k-points) to 24 s (bands at 320 k-points) on 4 vCPUs (Intel Xeon), summing to 53 s.", "r²SCAN single point with band energies (5 atoms, 384 k-points, bands at 760 k-points): 7 s on 16 vCPUs (AMD EPYC).", "BoltzTraP2, band interpolation and Boltzmann transport, 3 runs (5 atoms, 5 bands): from 7 s (312 irreducible k-points) to 11 s (760 irreducible k-points) on 4 vCPUs (AMD EPYC), summing to 27 s.", "Together these used 7.2 vCPU-minutes."]}}